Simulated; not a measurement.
{"series": "A film of polar (Pca2₁) ZrO₂ (001), 8 cation planes thick, at the polar bulk's lattice, between two like electrodes, with 1/2 O added for each outermost cation at the top face", "what_changes": "both electrodes", "about": "These values are gathered from the members' own records, and the series may have further members that aren't given here. A pair of members is compared in the methods that have both. The methods disagree on it if two put it in opposite orders, each by more than any stated margin, and it's otherwise too close to tell if one is within that margin. Signs are counted likewise. A percentage is null where the mean size is within the margin. Agreement between methods doesn't show that they're right.", "quantities": [{"quantity": "the electron barrier at the top electrode, with the polarisation pointing towards it, with HSE06's band edges, in eV", "methods_and_checks": ["Each is a shorted, periodic stack at 0 K, relaxed in r²SCAN+rVV10 in VASP from one domain, with interfaces that the learned potential PET-MAD proposed. The other methods are single points on that structure. The electrodes are strained onto the film, by amounts and in cells that can differ between members. An alloy is one ordered arrangement. A stack with an electrode of pure Fe, Co or Ni has collinear spin, and any other has no spin, even if it's magnetic. A barrier is the distance from the Fermi level to the film's band edge, extrapolated to its outermost cations along the straight line of the electrostatic potential at its middle's atoms, whose slope is the field. In a polar (001) fluorite that line is fitted with a tail from each face, which falls to 31% a plane, so its field is the one that the middle would have without the faces' distortions. The values with HSE06's edges are r²SCAN+rVV10's, moved by HSE06's shift of the edge in the film's bulk, so for one bulk their changes are r²SCAN+rVV10's own. These ideal interfaces miss our marks against measured ones, which are rough, oxidised and full of defects. Our 52 barriers with HSE06's edges are a mean of 0.6 eV (28%) off, counting three that we couldn't calculate as wholly wrong, and their changes between electrodes 0.47 eV (94%), with 71% of signs right. In GaN the Fermi level always came out too near the valence band, by up to 1.2 eV. In our own tests, HSE06 in the whole stack differed from its edges alone by a mean of 0.15 eV, and by up to 0.7 (25%). An electrode twice as thick moved two stacks' barriers by up to 0.07 eV (3%), and Quantum ESPRESSO matched VASP's PBEsol barriers to a mean of 0.01 eV (under 1%). Faces of nearly the same energy can have very different barriers, and the search can miss a lower one. Between HfO₂, Hf₀.₅Zr₀.₅O₂ and ZrO₂ on one electrode, beyond the usual shift between those films, 30% of the barriers differed by over 0.25 eV (14% of their mean), and the worst by 2.5 eV, which can reverse the change on switching. So such a difference may come from the face that was found, and not from the film or electrode."], "members": [{"member": "Mo(110)", "note": "Its cell has 80 Å², with an electrode strained by up to 3%. The film is reconstructed at the face that the polarisation points towards, which can move a barrier by several tenths of an eV. It has doubts on the k-mesh.", "HSE06's edges on r²SCAN+rVV10's line-up": 1.78}, {"member": "Ti-ended TiN(111)", "note": "Its cell has 80 Å², with an electrode strained by up to 2%. The film is reconstructed at the face that the polarisation points towards, which can move a barrier by several tenths of an eV. It has doubts on spin, carriers that may spill into the film in r²SCAN+rVV10 and a barrier that electrons in the film probably pin.", "HSE06's edges on r²SCAN+rVV10's line-up": 0.78}, {"member": "W(110)", "note": "Its cell has 80 Å², with an electrode strained by up to 3%. The film is reconstructed at the face that the polarisation points towards, which can move a barrier by several tenths of an eV.", "HSE06's edges on r²SCAN+rVV10's line-up": 1.67}]}, {"quantity": "the electron barrier at the top electrode, with the polarisation pointing towards it, in eV", "methods_and_checks": ["Each is a shorted, periodic stack at 0 K, relaxed in r²SCAN+rVV10 in VASP from one domain, with interfaces that the learned potential PET-MAD proposed. The other methods are single points on that structure. The electrodes are strained onto the film, by amounts and in cells that can differ between members. An alloy is one ordered arrangement. A stack with an electrode of pure Fe, Co or Ni has collinear spin, and any other has no spin, even if it's magnetic. A barrier is the distance from the Fermi level to the film's band edge, extrapolated to its outermost cations along the straight line of the electrostatic potential at its middle's atoms, whose slope is the field. In a polar (001) fluorite that line is fitted with a tail from each face, which falls to 31% a plane, so its field is the one that the middle would have without the faces' distortions. These ideal interfaces miss our marks against measured ones, which are rough, oxidised and full of defects. Our 52 barriers with HSE06's edges are a mean of 0.6 eV (28%) off, counting three that we couldn't calculate as wholly wrong, and their changes between electrodes 0.47 eV (94%), with 71% of signs right. In GaN the Fermi level always came out too near the valence band, by up to 1.2 eV. In our own tests, HSE06 in the whole stack differed from its edges alone by a mean of 0.15 eV, and by up to 0.7 (25%). An electrode twice as thick moved two stacks' barriers by up to 0.07 eV (3%), and Quantum ESPRESSO matched VASP's PBEsol barriers to a mean of 0.01 eV (under 1%). Faces of nearly the same energy can have very different barriers, and the search can miss a lower one. Between HfO₂, Hf₀.₅Zr₀.₅O₂ and ZrO₂ on one electrode, beyond the usual shift between those films, 30% of the barriers differed by over 0.25 eV (14% of their mean), and the worst by 2.5 eV, which can reverse the change on switching. So such a difference may come from the face that was found, and not from the film or electrode."], "members": [{"member": "Mo(110)", "note": "Its cell has 80 Å², with an electrode strained by up to 3%. The film is reconstructed at the face that the polarisation points towards, which can move a barrier by several tenths of an eV. It has doubts on the k-mesh.", "r²SCAN+rVV10": 1.37, "PBEsol": 1.16, "LDA": 1.11, "RPBE": 1.21, "TASK": 1.66}, {"member": "Ti-ended TiN(111)", "note": "Its cell has 80 Å², with an electrode strained by up to 2%. The film is reconstructed at the face that the polarisation points towards, which can move a barrier by several tenths of an eV. It has doubts on spin, carriers that may spill into the film in r²SCAN+rVV10 and a barrier that electrons in the film probably pin.", "r²SCAN+rVV10": 0.37, "PBEsol": 0.31, "LDA": 0.3, "RPBE": 0.31, "TASK": 0.42}, {"member": "W(110)", "note": "Its cell has 80 Å², with an electrode strained by up to 3%. The film is reconstructed at the face that the polarisation points towards, which can move a barrier by several tenths of an eV.", "r²SCAN+rVV10": 1.26, "PBEsol": 1.04, "LDA": 1.0, "RPBE": 1.09, "TASK": 1.55}], "agreement": {"margin": 0.05, "all methods": {"on_each_member's_sign": {"agree": 3, "disagree": 0}, "on_each_pair's_order": {"agree": 3, "disagree": 0}}, "PBEsol against r²SCAN+rVV10": {"on_each_member's_sign": {"agree": 3, "disagree": 0}, "on_each_pair's_order": {"agree": 3, "disagree": 0}, "mean_difference": -0.163, "mean_absolute_difference_as_percent_of_the_mean_size": 16.3, "mean_absolute_difference_in_changes_between_members_as_percent_of_their_mean_size": 16.0}, "LDA against r²SCAN+rVV10": {"on_each_member's_sign": {"agree": 3, "disagree": 0}, "on_each_pair's_order": {"agree": 3, "disagree": 0}, "mean_difference": -0.197, "mean_absolute_difference_as_percent_of_the_mean_size": 19.7, "mean_absolute_difference_in_changes_between_members_as_percent_of_their_mean_size": 19.0}, "RPBE against r²SCAN+rVV10": {"on_each_member's_sign": {"agree": 3, "disagree": 0}, "on_each_pair's_order": {"agree": 3, "disagree": 0}, "mean_difference": -0.13, "mean_absolute_difference_as_percent_of_the_mean_size": 13.0, "mean_absolute_difference_in_changes_between_members_as_percent_of_their_mean_size": 11.0}, "TASK against r²SCAN+rVV10": {"on_each_member's_sign": {"agree": 3, "disagree": 0}, "on_each_pair's_order": {"agree": 3, "disagree": 0}, "mean_difference": 0.21, "mean_absolute_difference_as_percent_of_the_mean_size": 21.0, "mean_absolute_difference_in_changes_between_members_as_percent_of_their_mean_size": 24.0}}}, {"quantity": "the electron barrier at the top electrode, with the polarisation pointing away from it, with HSE06's band edges, in eV", "methods_and_checks": ["Each is a shorted, periodic stack at 0 K, relaxed in r²SCAN+rVV10 in VASP from one domain, with interfaces that the learned potential PET-MAD proposed. The other methods are single points on that structure. The electrodes are strained onto the film, by amounts and in cells that can differ between members. An alloy is one ordered arrangement. A stack with an electrode of pure Fe, Co or Ni has collinear spin, and any other has no spin, even if it's magnetic. A barrier is the distance from the Fermi level to the film's band edge, extrapolated to its outermost cations along the straight line of the electrostatic potential at its middle's atoms, whose slope is the field. In a polar (001) fluorite that line is fitted with a tail from each face, which falls to 31% a plane, so its field is the one that the middle would have without the faces' distortions. The values with HSE06's edges are r²SCAN+rVV10's, moved by HSE06's shift of the edge in the film's bulk, so for one bulk their changes are r²SCAN+rVV10's own. These ideal interfaces miss our marks against measured ones, which are rough, oxidised and full of defects. Our 52 barriers with HSE06's edges are a mean of 0.6 eV (28%) off, counting three that we couldn't calculate as wholly wrong, and their changes between electrodes 0.47 eV (94%), with 71% of signs right. In GaN the Fermi level always came out too near the valence band, by up to 1.2 eV. In our own tests, HSE06 in the whole stack differed from its edges alone by a mean of 0.15 eV, and by up to 0.7 (25%). An electrode twice as thick moved two stacks' barriers by up to 0.07 eV (3%), and Quantum ESPRESSO matched VASP's PBEsol barriers to a mean of 0.01 eV (under 1%). Faces of nearly the same energy can have very different barriers, and the search can miss a lower one. Between HfO₂, Hf₀.₅Zr₀.₅O₂ and ZrO₂ on one electrode, beyond the usual shift between those films, 30% of the barriers differed by over 0.25 eV (14% of their mean), and the worst by 2.5 eV, which can reverse the change on switching. So such a difference may come from the face that was found, and not from the film or electrode."], "members": [{"member": "Mo(110)", "note": "Its cell has 80 Å², with an electrode strained by up to 3%. The film is reconstructed at the face that the polarisation points towards, which can move a barrier by several tenths of an eV. It has doubts on the k-mesh.", "HSE06's edges on r²SCAN+rVV10's line-up": 1.68}, {"member": "Ti-ended TiN(111)", "note": "Its cell has 80 Å², with an electrode strained by up to 2%. The film is reconstructed at the face that the polarisation points towards, which can move a barrier by several tenths of an eV. It has doubts on spin, carriers that may spill into the film in r²SCAN+rVV10 and a barrier that electrons in the film probably pin.", "HSE06's edges on r²SCAN+rVV10's line-up": 0.97}, {"member": "W(110)", "note": "Its cell has 80 Å², with an electrode strained by up to 3%. The film is reconstructed at the face that the polarisation points towards, which can move a barrier by several tenths of an eV.", "HSE06's edges on r²SCAN+rVV10's line-up": 1.93}]}, {"quantity": "the electron barrier at the top electrode, with the polarisation pointing away from it, in eV", "methods_and_checks": ["Each is a shorted, periodic stack at 0 K, relaxed in r²SCAN+rVV10 in VASP from one domain, with interfaces that the learned potential PET-MAD proposed. The other methods are single points on that structure. The electrodes are strained onto the film, by amounts and in cells that can differ between members. An alloy is one ordered arrangement. A stack with an electrode of pure Fe, Co or Ni has collinear spin, and any other has no spin, even if it's magnetic. A barrier is the distance from the Fermi level to the film's band edge, extrapolated to its outermost cations along the straight line of the electrostatic potential at its middle's atoms, whose slope is the field. In a polar (001) fluorite that line is fitted with a tail from each face, which falls to 31% a plane, so its field is the one that the middle would have without the faces' distortions. These ideal interfaces miss our marks against measured ones, which are rough, oxidised and full of defects. Our 52 barriers with HSE06's edges are a mean of 0.6 eV (28%) off, counting three that we couldn't calculate as wholly wrong, and their changes between electrodes 0.47 eV (94%), with 71% of signs right. In GaN the Fermi level always came out too near the valence band, by up to 1.2 eV. In our own tests, HSE06 in the whole stack differed from its edges alone by a mean of 0.15 eV, and by up to 0.7 (25%). An electrode twice as thick moved two stacks' barriers by up to 0.07 eV (3%), and Quantum ESPRESSO matched VASP's PBEsol barriers to a mean of 0.01 eV (under 1%). Faces of nearly the same energy can have very different barriers, and the search can miss a lower one. Between HfO₂, Hf₀.₅Zr₀.₅O₂ and ZrO₂ on one electrode, beyond the usual shift between those films, 30% of the barriers differed by over 0.25 eV (14% of their mean), and the worst by 2.5 eV, which can reverse the change on switching. So such a difference may come from the face that was found, and not from the film or electrode."], "members": [{"member": "Mo(110)", "note": "Its cell has 80 Å², with an electrode strained by up to 3%. The film is reconstructed at the face that the polarisation points towards, which can move a barrier by several tenths of an eV. It has doubts on the k-mesh.", "r²SCAN+rVV10": 1.27, "PBEsol": 1.04, "LDA": 1.0, "RPBE": 1.09, "TASK": 1.55}, {"member": "Ti-ended TiN(111)", "note": "Its cell has 80 Å², with an electrode strained by up to 2%. The film is reconstructed at the face that the polarisation points towards, which can move a barrier by several tenths of an eV. It has doubts on spin, carriers that may spill into the film in r²SCAN+rVV10 and a barrier that electrons in the film probably pin.", "r²SCAN+rVV10": 0.56, "PBEsol": 0.48, "LDA": 0.47, "RPBE": 0.49, "TASK": 0.68}, {"member": "W(110)", "note": "Its cell has 80 Å², with an electrode strained by up to 3%. The film is reconstructed at the face that the polarisation points towards, which can move a barrier by several tenths of an eV.", "r²SCAN+rVV10": 1.52, "PBEsol": 1.25, "LDA": 1.21, "RPBE": 1.3, "TASK": 1.83}], "agreement": {"margin": 0.05, "all methods": {"on_each_member's_sign": {"agree": 3, "disagree": 0}, "on_each_pair's_order": {"agree": 3, "disagree": 0}}, "PBEsol against r²SCAN+rVV10": {"on_each_member's_sign": {"agree": 3, "disagree": 0}, "on_each_pair's_order": {"agree": 3, "disagree": 0}, "mean_difference": -0.193, "mean_absolute_difference_as_percent_of_the_mean_size": 17.3, "mean_absolute_difference_in_changes_between_members_as_percent_of_their_mean_size": 19.8}, "LDA against r²SCAN+rVV10": {"on_each_member's_sign": {"agree": 3, "disagree": 0}, "on_each_pair's_order": {"agree": 3, "disagree": 0}, "mean_difference": -0.223, "mean_absolute_difference_as_percent_of_the_mean_size": 20.0, "mean_absolute_difference_in_changes_between_members_as_percent_of_their_mean_size": 22.9}, "RPBE against r²SCAN+rVV10": {"on_each_member's_sign": {"agree": 3, "disagree": 0}, "on_each_pair's_order": {"agree": 3, "disagree": 0}, "mean_difference": -0.157, "mean_absolute_difference_as_percent_of_the_mean_size": 14.0, "mean_absolute_difference_in_changes_between_members_as_percent_of_their_mean_size": 15.6}, "TASK against r²SCAN+rVV10": {"on_each_member's_sign": {"agree": 3, "disagree": 0}, "on_each_pair's_order": {"agree": 3, "disagree": 0}, "mean_difference": 0.237, "mean_absolute_difference_as_percent_of_the_mean_size": 21.2, "mean_absolute_difference_in_changes_between_members_as_percent_of_their_mean_size": 19.8}}}, {"quantity": "the upward polarisation in the film's middle, as a share of the bulk's at the same strain, after relaxing from the upward state", "methods_and_checks": ["Each is a shorted, periodic stack at 0 K, relaxed in r²SCAN+rVV10 in VASP from one domain, with interfaces that the learned potential PET-MAD proposed. The other methods are single points on that structure. The electrodes are strained onto the film, by amounts and in cells that can differ between members. An alloy is one ordered arrangement. A stack with an electrode of pure Fe, Co or Ni has collinear spin, and any other has no spin, even if it's magnetic. The barriers' changes on switching also miss our mark. Eight are a mean of 0.7 eV (130%) from measured ones, which is worse than guessing no change. SrRuO₃'s screening length on BaTiO₃ is 2.1 and 3.4 times two measured ones. An electrode twice as thick moved two stacks' changes by 0.05 eV (14 and 10%). Faces of nearly the same energy can have very different barriers, and the search can miss a lower one. Between HfO₂, Hf₀.₅Zr₀.₅O₂ and ZrO₂ on one electrode, beyond the usual shift between those films, 30% of the barriers differed by over 0.25 eV (14% of their mean), and the worst by 2.5 eV, which can reverse the change on switching. So such a difference may come from the face that was found, and not from the film or electrode."], "members": [{"member": "Mo(110)", "note": "Its cell has 80 Å², with an electrode strained by up to 3%. The film is reconstructed at the face that the polarisation points towards, which can move a barrier by several tenths of an eV. It has doubts on the k-mesh.", "r²SCAN+rVV10": 0.98}, {"member": "Ti-ended TiN(111)", "note": "Its cell has 80 Å², with an electrode strained by up to 2%. The film is reconstructed at the face that the polarisation points towards, which can move a barrier by several tenths of an eV. It has doubts on spin, carriers that may spill into the film in r²SCAN+rVV10 and a barrier that electrons in the film probably pin.", "r²SCAN+rVV10": 0.89}, {"member": "W(110)", "note": "Its cell has 80 Å², with an electrode strained by up to 3%. The film is reconstructed at the face that the polarisation points towards, which can move a barrier by several tenths of an eV.", "r²SCAN+rVV10": 0.93}]}, {"quantity": "the downward polarisation in the film's middle, as a share of the bulk's at the same strain, after relaxing from the downward state", "methods_and_checks": ["Each is a shorted, periodic stack at 0 K, relaxed in r²SCAN+rVV10 in VASP from one domain, with interfaces that the learned potential PET-MAD proposed. The other methods are single points on that structure. The electrodes are strained onto the film, by amounts and in cells that can differ between members. An alloy is one ordered arrangement. A stack with an electrode of pure Fe, Co or Ni has collinear spin, and any other has no spin, even if it's magnetic. The barriers' changes on switching also miss our mark. Eight are a mean of 0.7 eV (130%) from measured ones, which is worse than guessing no change. SrRuO₃'s screening length on BaTiO₃ is 2.1 and 3.4 times two measured ones. An electrode twice as thick moved two stacks' changes by 0.05 eV (14 and 10%). Faces of nearly the same energy can have very different barriers, and the search can miss a lower one. Between HfO₂, Hf₀.₅Zr₀.₅O₂ and ZrO₂ on one electrode, beyond the usual shift between those films, 30% of the barriers differed by over 0.25 eV (14% of their mean), and the worst by 2.5 eV, which can reverse the change on switching. So such a difference may come from the face that was found, and not from the film or electrode."], "members": [{"member": "Mo(110)", "note": "Its cell has 80 Å², with an electrode strained by up to 3%. The film is reconstructed at the face that the polarisation points towards, which can move a barrier by several tenths of an eV. It has doubts on the k-mesh.", "r²SCAN+rVV10": 1.02}, {"member": "Ti-ended TiN(111)", "note": "Its cell has 80 Å², with an electrode strained by up to 2%. The film is reconstructed at the face that the polarisation points towards, which can move a barrier by several tenths of an eV. It has doubts on spin, carriers that may spill into the film in r²SCAN+rVV10 and a barrier that electrons in the film probably pin.", "r²SCAN+rVV10": 0.93}, {"member": "W(110)", "note": "Its cell has 80 Å², with an electrode strained by up to 3%. The film is reconstructed at the face that the polarisation points towards, which can move a barrier by several tenths of an eV.", "r²SCAN+rVV10": 1.07}]}, {"quantity": "the top electrode's electron barrier with the polarisation pointing away from it, less that with it pointing towards it, in eV", "methods_and_checks": ["Each is a shorted, periodic stack at 0 K, relaxed in r²SCAN+rVV10 in VASP from one domain, with interfaces that the learned potential PET-MAD proposed. The other methods are single points on that structure. The electrodes are strained onto the film, by amounts and in cells that can differ between members. An alloy is one ordered arrangement. A stack with an electrode of pure Fe, Co or Ni has collinear spin, and any other has no spin, even if it's magnetic. A barrier is the distance from the Fermi level to the film's band edge, extrapolated to its outermost cations along the straight line of the electrostatic potential at its middle's atoms, whose slope is the field. In a polar (001) fluorite that line is fitted with a tail from each face, which falls to 31% a plane, so its field is the one that the middle would have without the faces' distortions. A cubic electrode on a perovskite starts from one registry in both polarities, and otherwise each polarity has its own lowest interfaces. A change in their bonding can outweigh the imperfect screening, and reverse the sign. The barriers' changes on switching also miss our mark. Eight are a mean of 0.7 eV (130%) from measured ones, which is worse than guessing no change. SrRuO₃'s screening length on BaTiO₃ is 2.1 and 3.4 times two measured ones. An electrode twice as thick moved two stacks' changes by 0.05 eV (14 and 10%). Faces of nearly the same energy can have very different barriers, and the search can miss a lower one. Between HfO₂, Hf₀.₅Zr₀.₅O₂ and ZrO₂ on one electrode, beyond the usual shift between those films, 30% of the barriers differed by over 0.25 eV (14% of their mean), and the worst by 2.5 eV, which can reverse the change on switching. So such a difference may come from the face that was found, and not from the film or electrode."], "members": [{"member": "Mo(110)", "note": "Its cell has 80 Å², with an electrode strained by up to 3%. The film is reconstructed at the face that the polarisation points towards, which can move a barrier by several tenths of an eV. It has doubts on the k-mesh.", "r²SCAN+rVV10": -0.1, "PBEsol": -0.11, "LDA": -0.11, "RPBE": -0.12, "TASK": -0.11}, {"member": "Ti-ended TiN(111)", "note": "Its cell has 80 Å², with an electrode strained by up to 2%. The film is reconstructed at the face that the polarisation points towards, which can move a barrier by several tenths of an eV. It has doubts on spin, carriers that may spill into the film in r²SCAN+rVV10 and a barrier that electrons in the film probably pin.", "r²SCAN+rVV10": 0.19, "PBEsol": 0.17, "LDA": 0.17, "RPBE": 0.18, "TASK": 0.26}, {"member": "W(110)", "note": "Its cell has 80 Å², with an electrode strained by up to 3%. The film is reconstructed at the face that the polarisation points towards, which can move a barrier by several tenths of an eV.", "r²SCAN+rVV10": 0.26, "PBEsol": 0.21, "LDA": 0.22, "RPBE": 0.21, "TASK": 0.27}], "agreement": {"margin": 0.05, "all methods": {"on_each_member's_sign": {"agree": 3, "disagree": 0}, "on_each_pair's_order": {"agree": 2, "disagree": 0, "too_close_to_tell": 1}}, "PBEsol against r²SCAN+rVV10": {"on_each_member's_sign": {"agree": 3, "disagree": 0}, "on_each_pair's_order": {"agree": 2, "disagree": 0, "too_close_to_tell": 1}, "mean_difference": -0.0267, "mean_absolute_difference_as_percent_of_the_mean_size": 14.5, "mean_absolute_difference_in_changes_between_members_as_percent_of_their_mean_size": 11.1}, "LDA against r²SCAN+rVV10": {"on_each_member's_sign": {"agree": 3, "disagree": 0}, "on_each_pair's_order": {"agree": 2, "disagree": 0, "too_close_to_tell": 1}, "mean_difference": -0.0233, "mean_absolute_difference_as_percent_of_the_mean_size": 12.7, "mean_absolute_difference_in_changes_between_members_as_percent_of_their_mean_size": 8.3}, "RPBE against r²SCAN+rVV10": {"on_each_member's_sign": {"agree": 3, "disagree": 0}, "on_each_pair's_order": {"agree": 2, "disagree": 0, "too_close_to_tell": 1}, "mean_difference": -0.0267, "mean_absolute_difference_as_percent_of_the_mean_size": 14.5, "mean_absolute_difference_in_changes_between_members_as_percent_of_their_mean_size": 11.1}, "TASK against r²SCAN+rVV10": {"on_each_member's_sign": {"agree": 3, "disagree": 0}, "on_each_pair's_order": {"agree": 2, "disagree": 0, "too_close_to_tell": 1}, "mean_difference": 0.0233, "mean_absolute_difference_as_percent_of_the_mean_size": 16.4, "mean_absolute_difference_in_changes_between_members_as_percent_of_their_mean_size": 22.2}}}, {"quantity": "the top electrode's effective screening length, in Å", "methods_and_checks": ["Each is a shorted, periodic stack at 0 K, relaxed in r²SCAN+rVV10 in VASP from one domain, with interfaces that the learned potential PET-MAD proposed. The other methods are single points on that structure. The electrodes are strained onto the film, by amounts and in cells that can differ between members. An alloy is one ordered arrangement. A stack with an electrode of pure Fe, Co or Ni has collinear spin, and any other has no spin, even if it's magnetic. A barrier is the distance from the Fermi level to the film's band edge, extrapolated to its outermost cations along the straight line of the electrostatic potential at its middle's atoms, whose slope is the field. In a polar (001) fluorite that line is fitted with a tail from each face, which falls to 31% a plane, so its field is the one that the middle would have without the faces' distortions. The effective screening length is ε₀ times the barrier's change on switching, over the displacement field's. A cubic electrode on a perovskite starts from one registry in both polarities, and otherwise each polarity has its own lowest interfaces. A change in their bonding can outweigh the imperfect screening, and reverse the sign. The barriers' changes on switching also miss our mark. Eight are a mean of 0.7 eV (130%) from measured ones, which is worse than guessing no change. SrRuO₃'s screening length on BaTiO₃ is 2.1 and 3.4 times two measured ones. An electrode twice as thick moved two stacks' changes by 0.05 eV (14 and 10%). Faces of nearly the same energy can have very different barriers, and the search can miss a lower one. Between HfO₂, Hf₀.₅Zr₀.₅O₂ and ZrO₂ on one electrode, beyond the usual shift between those films, 30% of the barriers differed by over 0.25 eV (14% of their mean), and the worst by 2.5 eV, which can reverse the change on switching. So such a difference may come from the face that was found, and not from the film or electrode."], "members": [{"member": "Mo(110)", "note": "Its cell has 80 Å², with an electrode strained by up to 3%. The film is reconstructed at the face that the polarisation points towards, which can move a barrier by several tenths of an eV. It has doubts on the k-mesh.", "r²SCAN+rVV10": -0.008}, {"member": "Ti-ended TiN(111)", "note": "Its cell has 80 Å², with an electrode strained by up to 2%. The film is reconstructed at the face that the polarisation points towards, which can move a barrier by several tenths of an eV. It has doubts on spin, carriers that may spill into the film in r²SCAN+rVV10 and a barrier that electrons in the film probably pin.", "r²SCAN+rVV10": 0.018}, {"member": "W(110)", "note": "Its cell has 80 Å², with an electrode strained by up to 3%. The film is reconstructed at the face that the polarisation points towards, which can move a barrier by several tenths of an eV.", "r²SCAN+rVV10": 0.021}]}, {"quantity": "the built-in voltage, as the top's electron barrier less the bottom's at no displacement field, in V", "methods_and_checks": ["Each is a shorted, periodic stack at 0 K, relaxed in r²SCAN+rVV10 in VASP from one domain, with interfaces that the learned potential PET-MAD proposed. The other methods are single points on that structure. The electrodes are strained onto the film, by amounts and in cells that can differ between members. An alloy is one ordered arrangement. A stack with an electrode of pure Fe, Co or Ni has collinear spin, and any other has no spin, even if it's magnetic. A barrier is the distance from the Fermi level to the film's band edge, extrapolated to its outermost cations along the straight line of the electrostatic potential at its middle's atoms, whose slope is the field. In a polar (001) fluorite that line is fitted with a tail from each face, which falls to 31% a plane, so its field is the one that the middle would have without the faces' distortions. The four built-in voltages that we checked against measurements were a mean of 1.3 V (about 190%) off, and two had the wrong sign. Faces of nearly the same energy can have very different barriers, and the search can miss a lower one. Between HfO₂, Hf₀.₅Zr₀.₅O₂ and ZrO₂ on one electrode, beyond the usual shift between those films, 30% of the barriers differed by over 0.25 eV (14% of their mean), and the worst by 2.5 eV, which can reverse the change on switching. So such a difference may come from the face that was found, and not from the film or electrode."], "members": [{"member": "Mo(110)", "note": "Its cell has 80 Å², with an electrode strained by up to 3%. The film is reconstructed at the face that the polarisation points towards, which can move a barrier by several tenths of an eV. It has doubts on the k-mesh.", "r²SCAN+rVV10": -0.11, "PBEsol": -0.1, "LDA": -0.1, "RPBE": -0.11, "TASK": -0.11}, {"member": "Ti-ended TiN(111)", "note": "Its cell has 80 Å², with an electrode strained by up to 2%. The film is reconstructed at the face that the polarisation points towards, which can move a barrier by several tenths of an eV. It has doubts on spin, carriers that may spill into the film in r²SCAN+rVV10 and a barrier that electrons in the film probably pin.", "r²SCAN+rVV10": -0.11, "PBEsol": -0.12, "LDA": -0.12, "RPBE": -0.11, "TASK": -0.06}, {"member": "W(110)", "note": "Its cell has 80 Å², with an electrode strained by up to 3%. The film is reconstructed at the face that the polarisation points towards, which can move a barrier by several tenths of an eV.", "r²SCAN+rVV10": -0.33, "PBEsol": -0.31, "LDA": -0.3, "RPBE": -0.31, "TASK": -0.34}], "agreement": {"margin": 0.05, "all methods": {"on_each_member's_sign": {"agree": 3, "disagree": 0}, "on_each_pair's_order": {"agree": 2, "disagree": 0, "too_close_to_tell": 1}}, "PBEsol against r²SCAN+rVV10": {"on_each_member's_sign": {"agree": 3, "disagree": 0}, "on_each_pair's_order": {"agree": 2, "disagree": 0, "too_close_to_tell": 1}, "mean_difference": 0.00667, "mean_absolute_difference_as_percent_of_the_mean_size": 7.3, "mean_absolute_difference_in_changes_between_members_as_percent_of_their_mean_size": 13.6}, "LDA against r²SCAN+rVV10": {"on_each_member's_sign": {"agree": 3, "disagree": 0}, "on_each_pair's_order": {"agree": 2, "disagree": 0, "too_close_to_tell": 1}, "mean_difference": 0.01, "mean_absolute_difference_as_percent_of_the_mean_size": 9.1, "mean_absolute_difference_in_changes_between_members_as_percent_of_their_mean_size": 18.2}, "RPBE against r²SCAN+rVV10": {"on_each_member's_sign": {"agree": 3, "disagree": 0}, "on_each_pair's_order": {"agree": 2, "disagree": 0, "too_close_to_tell": 1}, "mean_difference": 0.00667, "mean_absolute_difference_as_percent_of_the_mean_size": 3.6, "mean_absolute_difference_in_changes_between_members_as_percent_of_their_mean_size": 9.1}, "TASK against r²SCAN+rVV10": {"on_each_member's_sign": {"agree": 3, "disagree": 0}, "on_each_pair's_order": {"agree": 2, "disagree": 0, "too_close_to_tell": 1}, "mean_difference": 0.0133, "mean_absolute_difference_as_percent_of_the_mean_size": 10.9, "mean_absolute_difference_in_changes_between_members_as_percent_of_their_mean_size": 27.3}}}, {"quantity": "the energy polarised upwards less downwards, in J/m²", "methods_and_checks": ["Each is a shorted, periodic stack at 0 K, relaxed in r²SCAN+rVV10 in VASP from one domain, with interfaces that the learned potential PET-MAD proposed. The other methods are single points on that structure. The electrodes are strained onto the film, by amounts and in cells that can differ between members. An alloy is one ordered arrangement. A stack with an electrode of pure Fe, Co or Ni has collinear spin, and any other has no spin, even if it's magnetic. These energies have no measured values to be checked against. Faces of nearly the same energy can have very different barriers, and the search can miss a lower one. Between HfO₂, Hf₀.₅Zr₀.₅O₂ and ZrO₂ on one electrode, beyond the usual shift between those films, 30% of the barriers differed by over 0.25 eV (14% of their mean), and the worst by 2.5 eV, which can reverse the change on switching. So such a difference may come from the face that was found, and not from the film or electrode."], "members": [{"member": "Mo(110)", "note": "Its cell has 80 Å², with an electrode strained by up to 3%. The film is reconstructed at the face that the polarisation points towards, which can move a barrier by several tenths of an eV. It has doubts on the k-mesh.", "r²SCAN+rVV10": -0.15, "PBEsol": -0.13, "LDA": -0.14, "RPBE": -0.1}, {"member": "Ti-ended TiN(111)", "note": "Its cell has 80 Å², with an electrode strained by up to 2%. The film is reconstructed at the face that the polarisation points towards, which can move a barrier by several tenths of an eV. It has doubts on spin, carriers that may spill into the film in r²SCAN+rVV10 and a barrier that electrons in the film probably pin.", "r²SCAN+rVV10": -0.05, "PBEsol": -0.07, "LDA": -0.07, "RPBE": -0.05}, {"member": "W(110)", "note": "Its cell has 80 Å², with an electrode strained by up to 3%. The film is reconstructed at the face that the polarisation points towards, which can move a barrier by several tenths of an eV.", "r²SCAN+rVV10": -0.08, "PBEsol": -0.06, "LDA": -0.08, "RPBE": 0.0}], "agreement": {"margin": 0.03, "all methods": {"on_each_member's_sign": {"agree": 2, "disagree": 0, "too_close_to_tell": 1}, "on_each_pair's_order": {"agree": 2, "disagree": 0, "too_close_to_tell": 1}}, "PBEsol against r²SCAN+rVV10": {"on_each_member's_sign": {"agree": 3, "disagree": 0}, "on_each_pair's_order": {"agree": 2, "disagree": 0, "too_close_to_tell": 1}, "mean_difference": 0.00667, "mean_absolute_difference_as_percent_of_the_mean_size": 21.4, "mean_absolute_difference_in_changes_between_members_as_percent_of_their_mean_size": 40.0}, "LDA against r²SCAN+rVV10": {"on_each_member's_sign": {"agree": 3, "disagree": 0}, "on_each_pair's_order": {"agree": 2, "disagree": 0, "too_close_to_tell": 1}, "mean_difference": -0.00333, "mean_absolute_difference_as_percent_of_the_mean_size": 10.7, "mean_absolute_difference_in_changes_between_members_as_percent_of_their_mean_size": 30.0}, "RPBE against r²SCAN+rVV10": {"on_each_member's_sign": {"agree": 2, "disagree": 0, "too_close_to_tell": 1}, "on_each_pair's_order": {"agree": 2, "disagree": 0, "too_close_to_tell": 1}, "mean_difference": 0.0433, "mean_absolute_difference_as_percent_of_the_mean_size": 46.4, "mean_absolute_difference_in_changes_between_members_as_percent_of_their_mean_size": 80.0}}}, {"quantity": "the energy of the change, with the film polarised upwards, in eV for each atom or OH added, removed or replaced, against the gases' molecules", "methods_and_checks": ["Each is a shorted, periodic stack at 0 K, relaxed in r²SCAN+rVV10 in VASP from one domain, with interfaces that the learned potential PET-MAD proposed. The other methods are single points on that structure. The electrodes are strained onto the film, by amounts and in cells that can differ between members. An alloy is one ordered arrangement. A stack with an electrode of pure Fe, Co or Ni has collinear spin, and any other has no spin, even if it's magnetic. These energies have no measured values to be checked against. Faces of nearly the same energy can have very different barriers, and the search can miss a lower one. Between HfO₂, Hf₀.₅Zr₀.₅O₂ and ZrO₂ on one electrode, beyond the usual shift between those films, 30% of the barriers differed by over 0.25 eV (14% of their mean), and the worst by 2.5 eV, which can reverse the change on switching. So such a difference may come from the face that was found, and not from the film or electrode."], "members": [{"member": "Mo(110)", "note": "Its cell has 80 Å², with an electrode strained by up to 3%. The film is reconstructed at the face that the polarisation points towards, which can move a barrier by several tenths of an eV. It has doubts on the k-mesh.", "r²SCAN+rVV10": -4.49, "PBEsol": -4.17, "LDA": -4.62, "RPBE": -3.69}, {"member": "Ti-ended TiN(111)", "note": "Its cell has 80 Å², with an electrode strained by up to 2%. The film is reconstructed at the face that the polarisation points towards, which can move a barrier by several tenths of an eV. It has doubts on spin, carriers that may spill into the film in r²SCAN+rVV10 and a barrier that electrons in the film probably pin.", "r²SCAN+rVV10": -5.81, "PBEsol": -5.46, "LDA": -5.97, "RPBE": -4.88}, {"member": "W(110)", "note": "Its cell has 80 Å², with an electrode strained by up to 3%. The film is reconstructed at the face that the polarisation points towards, which can move a barrier by several tenths of an eV.", "r²SCAN+rVV10": -4.32, "PBEsol": -4.04, "LDA": -4.52, "RPBE": -3.44}], "agreement": {"margin": 0.05, "all methods": {"on_each_member's_sign": {"agree": 3, "disagree": 0}, "on_each_pair's_order": {"agree": 3, "disagree": 0}}, "PBEsol against r²SCAN+rVV10": {"on_each_member's_sign": {"agree": 3, "disagree": 0}, "on_each_pair's_order": {"agree": 3, "disagree": 0}, "mean_difference": 0.317, "mean_absolute_difference_as_percent_of_the_mean_size": 6.5, "mean_absolute_difference_in_changes_between_members_as_percent_of_their_mean_size": 4.7}, "LDA against r²SCAN+rVV10": {"on_each_member's_sign": {"agree": 3, "disagree": 0}, "on_each_pair's_order": {"agree": 3, "disagree": 0}, "mean_difference": -0.163, "mean_absolute_difference_as_percent_of_the_mean_size": 3.4, "mean_absolute_difference_in_changes_between_members_as_percent_of_their_mean_size": 4.7}, "RPBE against r²SCAN+rVV10": {"on_each_member's_sign": {"agree": 3, "disagree": 0}, "on_each_pair's_order": {"agree": 3, "disagree": 0}, "mean_difference": 0.87, "mean_absolute_difference_as_percent_of_the_mean_size": 17.9, "mean_absolute_difference_in_changes_between_members_as_percent_of_their_mean_size": 8.7}}}, {"quantity": "the energy of the change, with the film polarised downwards, in eV for each atom or OH added, removed or replaced, against the gases' molecules", "methods_and_checks": ["Each is a shorted, periodic stack at 0 K, relaxed in r²SCAN+rVV10 in VASP from one domain, with interfaces that the learned potential PET-MAD proposed. The other methods are single points on that structure. The electrodes are strained onto the film, by amounts and in cells that can differ between members. An alloy is one ordered arrangement. A stack with an electrode of pure Fe, Co or Ni has collinear spin, and any other has no spin, even if it's magnetic. These energies have no measured values to be checked against. Faces of nearly the same energy can have very different barriers, and the search can miss a lower one. Between HfO₂, Hf₀.₅Zr₀.₅O₂ and ZrO₂ on one electrode, beyond the usual shift between those films, 30% of the barriers differed by over 0.25 eV (14% of their mean), and the worst by 2.5 eV, which can reverse the change on switching. So such a difference may come from the face that was found, and not from the film or electrode."], "members": [{"member": "Mo(110)", "note": "Its cell has 80 Å², with an electrode strained by up to 3%. The film is reconstructed at the face that the polarisation points towards, which can move a barrier by several tenths of an eV. It has doubts on the k-mesh.", "r²SCAN+rVV10": -4.24, "PBEsol": -3.95, "LDA": -4.38, "RPBE": -3.52}, {"member": "Ti-ended TiN(111)", "note": "Its cell has 80 Å², with an electrode strained by up to 2%. The film is reconstructed at the face that the polarisation points towards, which can move a barrier by several tenths of an eV. It has doubts on spin, carriers that may spill into the film in r²SCAN+rVV10 and a barrier that electrons in the film probably pin.", "r²SCAN+rVV10": -5.72, "PBEsol": -5.34, "LDA": -5.86, "RPBE": -4.79}, {"member": "W(110)", "note": "Its cell has 80 Å², with an electrode strained by up to 3%. The film is reconstructed at the face that the polarisation points towards, which can move a barrier by several tenths of an eV.", "r²SCAN+rVV10": -4.19, "PBEsol": -3.94, "LDA": -4.4, "RPBE": -3.43}], "agreement": {"margin": 0.05, "all methods": {"on_each_member's_sign": {"agree": 3, "disagree": 0}, "on_each_pair's_order": {"agree": 2, "disagree": 0, "too_close_to_tell": 1}}, "PBEsol against r²SCAN+rVV10": {"on_each_member's_sign": {"agree": 3, "disagree": 0}, "on_each_pair's_order": {"agree": 2, "disagree": 0, "too_close_to_tell": 1}, "mean_difference": 0.307, "mean_absolute_difference_as_percent_of_the_mean_size": 6.5, "mean_absolute_difference_in_changes_between_members_as_percent_of_their_mean_size": 8.5}, "LDA against r²SCAN+rVV10": {"on_each_member's_sign": {"agree": 3, "disagree": 0}, "on_each_pair's_order": {"agree": 2, "disagree": 0, "too_close_to_tell": 1}, "mean_difference": -0.163, "mean_absolute_difference_as_percent_of_the_mean_size": 3.5, "mean_absolute_difference_in_changes_between_members_as_percent_of_their_mean_size": 4.6}, "RPBE against r²SCAN+rVV10": {"on_each_member's_sign": {"agree": 3, "disagree": 0}, "on_each_pair's_order": {"agree": 2, "disagree": 0, "too_close_to_tell": 1}, "mean_difference": 0.803, "mean_absolute_difference_as_percent_of_the_mean_size": 17.0, "mean_absolute_difference_in_changes_between_members_as_percent_of_their_mean_size": 13.7}}}]}